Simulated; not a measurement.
{"formula": "Ca2SnO4", "space_group": "Imma", "property": "self-trapping of a carrier as a small polaron", "of": {"carrier": "electron"}, "method": {"name": "r²SCAN supercell at one k-point, searched from several distortions in PBEsol, with the carrier's self-interaction avoided by taking its energy from an orbital of the distorted, neutral cell and its forces from a run with a twentieth of it, and corrected for the cell's size", "program": "VASP 6.6.1, with our DFT code for the permittivities, and pydefect 0.10.1 for the correction", "known_error": "In 34 cases in oxides and halides, of which only three were free holes, it agreed with measurement on whether a carrier traps itself."}, "notes": ["A starting distortion around a single atom was calculated for Sn and Ca, and for no other element.", "Only a few of the crystal's bonds and sites were distorted, so a trap elsewhere isn't ruled out.", "The values leave out spin–orbit coupling.", "The remaining notes are on the crystal's structure and ground state.", "The gap in r²SCAN is typically 20 to 30% too narrow, by our tests."], "structure": {"cell": {"a": 6.474, "b": 6.645, "c": 9.523}, "sites": [["Ca", "4a", 0, 0, 0], ["Ca", "4e", 0, 0.25, 0.6114], ["Sn", "4c", 0.25, 0.25, 0.25], ["O", "8h", 0, 0.0373, 0.2486], ["O", "8i", 0.24, 0.25, 0.0364]], "relaxed_in": "r²SCAN", "starting_structure": "a guess, made by putting other elements into another crystal's structure, and relaxing or resizing it with learned potentials"}, "values": {"trapping_energy_eV": 0.0}, "ground_state": {"method": "r²SCAN", "program": "our DFT code", "energy_above_hull_meV_per_atom": 77, "magnetic_order": "none"}, "notes_on_the_results": {"notes": ["The supercell has 70 atoms, and its images lie 9.5 Å apart. In that cell, at one mean-value k-point, away from Γ, VASP relaxed four starting distortions with PBEsol, and then with r²SCAN the lowest that stayed localised and the likeliest that didn't. In r²SCAN, at that k-point, the undistorted cell's lowest empty orbital is 44% on O, 42% on Sn and 15% on Ca, counting only what lies within spheres about the atoms, which would miss much of it if it is s-like.", "No self-trapped electron was found. Held on a single Sn (one with 6 O neighbours), it costs 0.51 eV more than a free electron at the conduction-band bottom, and is on the verge of spreading out. So the trapping energy is given as 0. A large polaron, wider than the cell, isn't ruled out.", "The remaining notes are on the crystal's structure and ground state.", "The crystal lies 77 meV per atom above another structure of this formula, a measured one (COD 1529022) in space group Pbam."]}, "run_times": {"this_property": ["Our DFT code, r²SCAN single point (14 atoms, 48 k-points): 10 s on 4 vCPUs (AMD EPYC).", "Our DFT code, r²SCAN DFPT Γ-point phonons, permittivity and Born charges with their ground state (14 atoms, 48 k-points, further k-points of its own for the field's response): 21 s on 16 vCPUs (AMD EPYC).", "pydefect, finite-size charge corrections, 3 runs: 3 to 5 s each on 4 vCPUs (AMD EPYC), summing to 11 s."]}}